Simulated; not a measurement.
{"formula": "BaSrGdNbO6", "space_group": "P-1", "property": "band gap", "method": {"name": "HSE06, without phonons or spin–orbit coupling", "program": "dft", "known_error": "In our tests on 35 oxides of early transition metals to which it gave over 4 eV, HSE06's gap was always wider than the measured one, mostly an edge of absorption, by 1.0 eV on average."}, "notes": ["HSE06 with spin–orbit coupling isn't set up here for magnets.", "The remaining notes are on the crystal's structure and ground state.", "r²SCAN can choose the wrong magnetic order, or give one to a crystal that really has none."], "caution": "The crystal's structure or ground state is in some doubt; see the notes after the results.", "structure": {"cell": {"a": 5.949, "b": 5.956, "c": 8.407, "alpha": 89.69, "beta": 89.77, "gamma": 89.71}, "sites": [["Ba", "2i", 0.0047, 0.516, 0.2502], ["Sr", "2i", 0.4972, 0.0245, 0.2492], ["Gd", "1a", 0, 0, 0], ["Gd", "1h", 0.5, 0.5, 0.5], ["Nb", "1b", 0, 0, 0.5], ["Nb", "1e", 0.5, 0.5, 0], ["O", "2i", 0.0729, 0.9865, 0.7327], ["O", "2i", 0.2066, 0.2605, 0.4759], ["O", "2i", 0.2366, 0.2965, 0.0197], ["O", "2i", 0.2619, 0.7967, 0.454], ["O", "2i", 0.3033, 0.7685, 0.0444], ["O", "2i", 0.4454, 0.5409, 0.7671]], "relaxed_in": "r²SCAN", "starting_structure": "a calculated one from the Alexandria database"}, "values": {"band_gap_eV": 4.62, "gap_type": "direct", "valence_top_at": "Γ", "conduction_bottom_at": "Γ", "least_direct_gap_eV": 4.62, "band_gap_with_spin_orbit_eV": null}, "ground_state": {"method": "r²SCAN", "program": "dft", "energy_above_hull_meV_per_atom": 13, "band_gap_eV": 3.47, "magnetic_order": "ferromagnetic", "kind_of_order_is_decided_in_this_method": false}, "notes_on_the_results": {"notes": ["Both edges belong to the majority spin.", "The remaining notes are on the crystal's structure and ground state.", "The magnetic order is undecided, since the lowest states are too close to rank with confidence.", "The gap depends on the order: in r²SCAN and on the same k-points, another state, with opposed spins and no net moment, has a gap that is 0.09 eV wider."]}, "run_times": {"this_property": ["HSE06 single point with band energies (20 atoms, 24 k-points, bands at 4 k-points, spin-polarised): 59 s on 16 vCPUs (Intel Xeon)."]}}